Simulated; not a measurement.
{"formula": "CsTl2PBr6", "space_group": "R3m", "property": "relaxed structure and formation energy", "method": {"name": "r²SCAN+rVV10", "program": "our DFT code"}, "notes": ["A learned potential took the relaxation's first steps, and DFT finished it. No distortion of lower symmetry was looked for, except any that an order of spins or orbitals brings, so the crystal may be unstable against one.", "The values with spin–orbit coupling rest on a further run, with no atom moved. All the others leave it out. In our tests on six compounds, our DFT code and VASP differed by 0.01 eV per atom on average in the coupling's effect on the formation energy.", "The hull is built from a list of measured and predicted phases of these elements, in the same method. Most of those were relaxed by a learned potential and then loosely by DFT, which in a few left the potential's cell as it was.", "Without spin–orbit coupling, which lowers free atoms of Tl, Pb, Bi and Po, the cohesive energy is too high.", "A label such as Tl1 counts that element's sites, in the structure's order.", "Our list of phases has no other structure of this formula, so none was compared.", "Without spin–orbit coupling, the gap in r²SCAN+rVV10 of a halide of Tl or Pb is typically about 10% too narrow.", "With spin–orbit coupling a gap in r²SCAN+rVV10 is usually too narrow, so it needn't be nearer the real one than the gap without."], "structure": {"cell": {"a": 7.55, "c": 22.75}, "sites": [["Cs", "3a", 0, 0, 0], ["Tl", "3a", 0, 0, 0.2334], ["Tl", "3a", 0, 0, 0.7602], ["P", "3a", 0, 0, 0.4047], ["Br", "9b", 0.1682, 0.8318, 0.3277], ["Br", "9b", 0.1774, 0.8226, 0.1287]], "relaxed_in": "r²SCAN+rVV10", "before_relaxation": {"source": "a calculated one from the Alexandria database", "space_group": "R3", "cell": {"a": 7.854, "c": 23.607}, "sites": [["Cs", "3a", 0, 0, 0], ["Tl", "3a", 0, 0, 0.2316], ["Tl", "3a", 0, 0, 0.7447], ["P", "3a", 0, 0, 0.4013], ["Br", "9b", 0.0065, 0.5315, 0.9889], ["Br", "9b", 0.1522, 0.3678, 0.122]]}}, "values": {"formation_energy_eV_per_atom": -0.876, "energy_above_hull_meV_per_atom": 92, "cohesive_energy_eV_per_atom": 2.67, "band_gap_eV": 2.46, "gap_is_direct": false, "least_direct_gap_eV": 2.68, "density_g_per_cm3": 4.67, "volume_Å3_per_atom": 37.43, "magnetic_order": "none", "formation_energy_with_spin_orbit_eV_per_atom": -0.843, "band_gap_with_spin_orbit_eV": 2.3, "least_direct_gap_with_spin_orbit_eV": 2.46, "dimensions_of_bonding": 3, "is_polar": true, "nearest_neighbours_Å": {"P–Br": 2.42, "Tl–Br": 3.07, "Cs–Br": 3.74}, "neighbours": {"Cs": "9 Br (3 at 3.74 and 6 at 3.78 Å)", "Tl1": "6 Br (3 at 3.07 and 3 at 3.32 Å) [TlBr₆ trigonal prism]", "Tl2": "3 Br at 3.12 Å [distorted TlBr₃ trigonal pyramid]", "P": "6 Br (3 at 2.42 and 3 at 2.81 Å)", "Br1": "1 P at 2.81 Å, 2 Tl at 3.07 and 3.12 Å and 2 Cs at 3.78 Å", "Br2": "1 P at 2.42 Å, 1 Tl at 3.32 Å (P–Br–Tl 167°) and 1 Cs at 3.74 Å"}, "lowest_mixture_of_other_formulas": [{"formula": "Cs3P2Br9", "space_group": "P-3m1", "share_of_atoms": 0.467, "formation_energy_eV_per_atom": -1.142, "structure_is_by_analogy": true}, {"formula": "TlBr", "space_group": "Pm-3m", "share_of_atoms": 0.4, "formation_energy_eV_per_atom": -0.954, "structure_is_from": "the Materials Project"}, {"formula": "PBr3", "space_group": "Pnma", "share_of_atoms": 0.133, "formation_energy_eV_per_atom": -0.396, "structure_is_from": "the Materials Project"}], "energy_above_that_mixture_meV_per_atom": 92}, "notes_on_the_results": {"notes": ["The crystal's relaxation began in space group R3 with 10 atoms in the primitive cell, and ended within 0.03 Å of the higher symmetry of space group R3m.", "Through its 6 Br, Tl1 shares a face with 1 P, and corners with 3 Tl (Tl–Br–Tl 178°) and 3 P. Through its 3 Br, Tl2 shares corners with 3 Tl (Tl–Br–Tl 178°) and 3 P. Through its 6 Br, P shares a face with 1 Tl, and corners with 6 Tl. That count leaves out Cs.", "The crystal's strongest bonds, judged by their lengths, formed layers before its relaxation, and now form a three-dimensional network. A bond that joins them, Tl–Br, has shortened from 3.61 to 3.32 Å.", "The formation energy is relative to bcc Cs, hcp Tl, black P (measured enthalpies usually start from red P or else from white P, which lies higher) and solid Br₂.", "No moments survive from a start with parallel spins.", "The band gap is indirect, from a point near k = (0.16, 0.16, 1.5) to Γ. The least direct gap lies at a point near k = (0.24, 0, 1.42). Here k is in the reciprocal axes of the conventional cell."], "on_the_method": {"known_error": "On compounds with a large volume per atom in our tests, it missed measured formation enthalpies by 0.06 eV per atom and volumes by 1.7% on average. Its competing phases and elements may have used any of our builds. Put on one zero, their energies agreed within 0.13 meV per atom in nine of ten, but about one magnetic run in fifty ended in another state."}}, "run_times": {"relaxation_and_ground_state": ["The learned potential PET-MAD, first guess at the structure, which DFT may not use (10 atoms): 14 s on 4 vCPUs (AMD EPYC).", "Our DFT code, r²SCAN+rVV10 single point, 2 runs (10 atoms): 9 s (25 k-points, spin-polarised) and 9 s (16 k-points) on 4 vCPUs (Intel Xeon).", "Our DFT code, r²SCAN+rVV10 relaxation, 2 runs (10 atoms, 25 k-points): 18 s (5 steps) and 20 s (8 steps) on 4 vCPUs (Intel Xeon).", "Our DFT code, r²SCAN+rVV10 relaxation (10 atoms, 100 k-points, 2 steps): 10 s on 16 vCPUs (Intel Xeon).", "Our DFT code, r²SCAN+rVV10 single point with band energies (10 atoms, 25 k-points, bands at 51 k-points): 8 s on 16 vCPUs (Intel Xeon).", "Our DFT code, r²SCAN+rVV10 single point with band energies (10 atoms, 25 k-points, bands at 33 k-points): 23 s on 4 vCPUs (Intel Xeon).", "Our DFT code, r²SCAN+rVV10+SOC single point with band energies, 2 runs (10 atoms, 16 k-points): 9 s (with a search for the band edges over many further k-points) and 10 s (bands at 11 k-points) on 16 vCPUs (Intel Xeon).", "Together these used 16 vCPU-minutes."]}}